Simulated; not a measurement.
{"formula": "La4TiSn8", "space_group": "Pmm2", "property": "altermagnetism and spin splitting", "method": {"name": "r²SCAN", "program": "dft", "known_error": "Its classing of a given order agreed with a second analysis for all 137 antiferromagnets in our tests, so it is as sure as the calculated order and structure."}, "notes": ["In the calculated order, spins are parallel out to 17.97 Å, and opposed in all of the Ti–Ti pairs at 18.03 Å and in half at 18.58 Å. The real crystal's pattern can be another.", "The values leave out spin–orbit coupling.", "The remaining notes are on the crystal's structure and ground state.", "r²SCAN can give a metal moments that are too large, or that the real one lacks, and can choose the wrong order."], "caution": "The crystal's structure or ground state is in some doubt; see the notes after the results.", "values": {"is_altermagnet": false, "largest_spin_moment_within_a_sphere_μB": 0.9}, "structure": {"cell": {"a": 4.493, "b": 4.68, "c": 18.03}, "sites": [["La", "1a", 0, 0, 0], ["La", "1b", 0, 0.5, 0.4855], ["La", "1c", 0.5, 0, 0.2007], ["La", "1d", 0.5, 0.5, 0.7006], ["Ti", "1a", 0, 0, 0.7798], ["Sn", "1a", 0, 0, 0.3473], ["Sn", "1a", 0, 0, 0.6298], ["Sn", "1b", 0, 0.5, 0.1558], ["Sn", "1b", 0, 0.5, 0.8612], ["Sn", "1c", 0.5, 0, 0.5236], ["Sn", "1c", 0.5, 0, 0.8663], ["Sn", "1d", 0.5, 0.5, 0.0485], ["Sn", "1d", 0.5, 0.5, 0.3395]], "relaxed_in": "r²SCAN", "starting_structure": "a calculated one from the Alexandria database"}, "ground_state": {"method": "r²SCAN", "program": "dft", "energy_above_hull_meV_per_atom": 77, "magnetic_order": "antiferromagnetic", "kind_of_order_is_decided_in_this_method": false}, "notes_on_the_results": {"notes": ["It isn't an altermagnet, since a translation takes one spin's atoms to the other's, which makes the two spins' bands the same at every k-point. None of the orders that were searched is one.", "The remaining notes are on the crystal's structure and ground state.", "The magnetic order is undecided, since the lowest states are too close to rank with confidence."]}}